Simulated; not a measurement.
{"formula": "In3CrF6", "space_group": "Fm-3m", "property": "band gap and magnetic moments under pressure", "method": {"name": "r²SCAN+U (U = 1 eV on Cr), from cells of slightly less and more volume with the shape and atoms relaxed, at 0 K", "program": "dft", "known_error": "In our tests of r²SCAN on nine mostly stiff crystals without moments, the gap's dE/d ln V was on average 1.0 eV from the measured one and its dE/dP 7 meV per GPa, though a soft crystal's error per GPa can be many times that, and those tests say nothing of a magnet's slopes."}, "notes": ["The remaining notes are on the crystal's structure and ground state.", "In our tests on five chlorides and bromides, the gap in r²SCAN with a U was up to 1.5 eV too narrow. We have tested no fluoride, whose gap may be several eV too narrow.", "r²SCAN+U can choose the wrong magnetic order, or give one to a crystal that really has none."], "caution": "Some of these results are doubtful; see the notes after them.", "structure": {"cell": {"a": 8.894}, "sites": [["In", "4a", 0, 0, 0], ["In", "8c", 0.25, 0.25, 0.25], ["Cr", "4b", 0.5, 0.5, 0.5], ["F", "24e", 0.2846, 0, 0]], "relaxed_in": "r²SCAN+U (U = 1 eV on Cr)", "starting_structure": "a calculated one from the Alexandria database"}, "values": {"gap_slope_with_pressure_meV_per_GPa": null, "gap_slope_with_log_volume_eV": null, "least_direct_gap_slope_with_log_volume_eV": null, "log_moment_slope_with_log_volume": null, "hydrostatic_bulk_modulus_GPa": null}, "ground_state": {"method": "r²SCAN+U", "program": "dft", "energy_above_hull_meV_per_atom": 94, "band_gap_eV": 2.0, "magnetic_order": "antiferromagnetic"}, "notes_on_the_results": {"notes": ["Under pressure the cell has a strain that costs next to nothing, so no slope is given.", "A small strain leads to a lower energy, so the structure may be unstable, and these results are for it with its symmetry kept.", "The remaining notes are on the crystal's structure and ground state.", "Another structure of this formula, one from Alexandria in space group R-3, lies 73 meV per atom below the crystal."]}, "run_times": {"this_property": ["r²SCAN+U relaxation in a fixed cell, 3 runs (20 atoms, 108 k-points, spin-polarised): from 10 s (2 steps) to 44 s (8 steps) on 16 vCPUs, summing to 91 s."]}}